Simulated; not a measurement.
{"material": "amorphous Al₇₃Nb₂₇ oxide", "family": "amorphous high-κ oxides", "design": {"base": "Al", "second": "Nb", "second_percent": 27, "third": null, "third_percent": 0, "fourth": null, "fourth_percent": 0, "nitrogen": 0}, "nominal_atomic_percent": {"Al": 26.35, "Nb": 9.75, "O": 63.9}, "method": "One cell of this glass, which learned potentials quenched from the melt and DFT then relaxed. One cell's values scatter about the glass's. Springs kept the hot anions from pairing. So fast a quench leaves more disorder than a real glass has, and the composition may really crystallise or unmix. VASP then calculated the cells in r²SCAN+rVV10 at one k-point, without spin. A learned potential proposes how the ions follow a strain or a field, and directions in which it slides are pinned. That can leave one cell's modulus a fifth too high. The moduli are Voigt's averages, an upper bound. Neighbours are counted within 1.32 times the cation's usual distance to its three nearest anions, and their means are over the cations. The mean bond length averages each kind of bond's median. The formation energy is from the elements' crystals and molecules, with no correction. The electrons' responses are plain r²SCAN's. The spectrum is of independent electrons on a finer mesh, with the empty bands raised by HSE06's shift. Tauc's line is fitted where α is 30,000 to 200,000 per cm, and no gap is given where it ends well below the cells' lowest transitions. The index is at 633 nm, from ε∞ in a finite field, with that spectrum's dispersion.", "check_against_measurements": {"summary": "Against measurements on dense films and bulk glasses of oxides and oxynitrides, this method's mean error, and its root-mean-square error in a change, were: density 1% low and 5% (45 cases); Young's modulus 18% low and 21% (29 cases); index 1% high and 3% (34 cases); dielectric constant κ 3% low and 37% (76 cases); Tauc gap 13% low and 23% (31 cases, and 1 with no value). Over amorphous materials of all sorts, they were 1% high and 2% for 50 bond lengths, and 1% high and 13% for 53 coordination numbers. No formation energy or thermal conductivity was compared.", "properties": {"density": {"bar": "met", "least_change_taken_as_resolved": "12%"}, "Young's modulus": {"bar": "missed, with an error in a change of 21% (23% among films), against a bar of 11% and 64% for predicting no change", "least_change_taken_as_resolved": "26%"}, "refractive index": {"bar": "missed, with an error in a change of 4.1% among films, against a bar of 3.5% and 19% for predicting no change", "least_change_taken_as_resolved": "7%"}, "dielectric constant κ": {"bar": "missed, with an error in a change of 37% (45% among films), against a bar of 15% and 90% for predicting no change", "least_change_taken_as_resolved": "57%"}, "Tauc gap": {"bar": "missed, with an error in a change of 23%, against a bar of 9% and 39% for predicting no change", "least_change_taken_as_resolved": "26%"}, "mean bond length": {"bar": "missed, with an error in a change of 2.7% among films, against a bar of 2% and 22% for predicting no change", "least_change_taken_as_resolved": "4%"}, "mean coordination number": {"bar": "missed, with an error in a change of 13% (15% among films), against a bar of 10% and 69% for predicting no change", "least_change_taken_as_resolved": "17%"}}}, "atoms_in_the_cell": {"Al": 26, "Nb": 10, "O": 64}, "density_g_per_cm3": 3.708, "youngs_modulus_gpa": 129.312, "mean_coordination": 4.972, "mean_bond_length_angstrom": 1.869, "formation_energy_ev_per_atom": -3.082, "bulk_modulus_gpa": 93.112, "shear_modulus_gpa": 50.969, "failures": [], "structure_from_the_learned_potential": {"cubic_cell_side_angstrom": 10.598, "positions_angstrom": {"Al": [[7.392, 4.083, 6.137], [4.048, 0.978, 4.133], [2.551, 9.094, 5.686], [2.019, 2.403, 8.454], [3.376, 6.977, 7.835], [9.202, 6.454, 8.289], [7.216, 1.83, 3.402], [2.896, 5.959, 4.761], [4.994, 6.327, 2.144], [0.177, 4.415, 7.26], [0.121, 0.679, 7.676], [7.756, 9.423, 7.221], [8.184, 4.084, 9.025], [3.134, 3.841, 3.078], [2.219, 2.247, 1.373], [10.566, 8.473, 2.309], [10.416, 3.902, 2.465], [5.368, 9.859, 2.529], [9.368, 2.326, 5.077], [3.101, 8.451, 2.93], [7.55, 3.008, 0.892], [7.634, 5.041, 3.347], [7.762, 1.572, 8.542], [9.815, 1.152, 2.262], [10.389, 2.766, 10.32], [2.341, 9.812, 8.558]], "Nb": [[5.931, 5.957, 9.437], [3.107, 4.769, 10.41], [4.799, 0.682, 7.086], [9.495, 9.106, 9.625], [9.781, 9.958, 4.808], [1.441, 7.487, 10.556], [7.521, 8.018, 1.479], [3.914, 3.845, 6.618], [4.917, 0.898, 10.332], [9.961, 6.16, 4.867]], "O": [[10.204, 6.226, 6.815], [7.859, 5.512, 5.09], [8.517, 2.402, 9.901], [3.401, 5.896, 6.466], [8.54, 0.684, 4.224], [7.577, 5.642, 8.209], [5.656, 4.346, 6.442], [6.747, 7.285, 10.487], [7.788, 3.07, 7.591], [5.055, 7.176, 8.342], [8.183, 9.509, 0.254], [7.038, 3.583, 2.586], [0.424, 9.781, 8.609], [9.861, 3.851, 5.886], [7.62, 2.794, 4.936], [3.111, 2.033, 3.057], [0.121, 8.98, 0.498], [1.099, 5.757, 4.602], [3.09, 4.053, 4.89], [1.515, 3.777, 2.328], [3.833, 2.395, 8.003], [6.299, 10.2, 6.702], [2.611, 8.497, 7.329], [10.135, 2.455, 3.471], [2.588, 8.785, 10.027], [7.064, 4.436, 10.347], [2.306, 6.35, 9.105], [4.356, 4.715, 8.907], [3.649, 3.681, 1.242], [1.758, 3.34, 10.068], [10.279, 10.12, 2.84], [4.529, 2.057, 5.65], [3.127, 1.224, 0.195], [1.93, 0.762, 7.678], [4.064, 10.388, 8.601], [6.998, 9.144, 2.811], [9.849, 4.682, 8.776], [10.042, 1.002, 6.1], [8.381, 8.127, 8.293], [10.084, 7.874, 4.049], [1.826, 3.818, 7.359], [8.664, 8.936, 5.844], [8.153, 1.512, 1.836], [0.457, 1.603, 1.013], [3.758, 10.376, 5.653], [1.656, 8.024, 2.065], [6.749, 6.314, 2.475], [9.57, 3.801, 0.944], [9.213, 7.438, 1.726], [8.671, 0.072, 8.231], [5.409, 10.086, 0.768], [4.67, 8.026, 2.286], [4.695, 5.902, 0.461], [5.934, 2.17, 0.494], [5.723, 0.847, 3.435], [2.919, 7.778, 4.567], [10.281, 7.23, 9.526], [6.088, 1.18, 8.663], [3.652, 10.089, 3.134], [1.96, 5.898, 0.851], [9.447, 5.167, 3.234], [0.971, 9.709, 5.343], [3.832, 5.561, 3.216], [0.147, 2.131, 8.665]]}}, "structure_relaxed_by_dft": {"cubic_cell_side_angstrom": 10.594, "positions_angstrom": {"Al": [[7.387, 4.092, 6.138], [4.039, 0.975, 4.138], [2.559, 9.089, 5.676], [2.016, 2.392, 8.455], [3.373, 6.974, 7.838], [9.205, 6.453, 8.291], [7.214, 1.831, 3.408], [2.899, 5.953, 4.758], [4.994, 6.318, 2.135], [0.179, 4.415, 7.259], [0.104, 0.669, 7.679], [7.766, 9.409, 7.211], [8.177, 4.082, 9.021], [3.124, 3.833, 3.074], [2.215, 2.24, 1.367], [10.559, 8.473, 2.305], [10.406, 3.907, 2.469], [5.368, 9.864, 2.534], [9.366, 2.324, 5.078], [3.108, 8.442, 2.919], [7.544, 3.006, 0.894], [7.63, 5.04, 3.348], [7.77, 1.569, 8.529], [9.809, 1.151, 2.255], [10.381, 2.77, 10.317], [2.339, 9.807, 8.548]], "Nb": [[5.928, 5.961, 9.426], [3.093, 4.765, 10.409], [4.813, 0.685, 7.082], [9.49, 9.099, 9.627], [9.784, 9.954, 4.806], [1.449, 7.49, 10.555], [7.5, 8.026, 1.487], [3.91, 3.854, 6.633], [4.921, 0.895, 10.324], [9.959, 6.165, 4.87]], "O": [[10.214, 6.224, 6.822], [7.865, 5.518, 5.094], [8.504, 2.404, 9.897], [3.393, 5.889, 6.469], [8.525, 0.685, 4.241], [7.573, 5.638, 8.199], [5.657, 4.347, 6.449], [6.744, 7.282, 10.483], [7.794, 3.066, 7.581], [5.049, 7.191, 8.339], [8.179, 9.516, 0.255], [7.035, 3.58, 2.586], [0.428, 9.766, 8.611], [9.867, 3.849, 5.884], [7.62, 2.811, 4.932], [3.094, 2.024, 3.062], [0.138, 8.985, 0.497], [1.103, 5.753, 4.603], [3.099, 4.047, 4.89], [1.507, 3.779, 2.325], [3.836, 2.392, 8.014], [6.318, 10.204, 6.691], [2.6, 8.487, 7.323], [10.12, 2.456, 3.464], [2.591, 8.789, 10.025], [7.047, 4.432, 10.336], [2.298, 6.348, 9.105], [4.344, 4.715, 8.893], [3.645, 3.664, 1.239], [1.744, 3.337, 10.07], [10.265, 10.121, 2.837], [4.521, 2.057, 5.662], [3.122, 1.225, 0.175], [1.922, 0.761, 7.675], [4.067, 10.369, 8.581], [6.994, 9.143, 2.835], [9.844, 4.677, 8.777], [10.05, 1.001, 6.089], [8.378, 8.117, 8.292], [10.09, 7.873, 4.033], [1.826, 3.817, 7.37], [8.677, 8.908, 5.842], [8.143, 1.505, 1.839], [0.451, 1.602, 1.01], [3.766, 10.37, 5.654], [1.657, 8.02, 2.058], [6.741, 6.308, 2.479], [9.556, 3.799, 0.948], [9.199, 7.451, 1.713], [8.687, 0.075, 8.213], [5.423, 10.078, 0.768], [4.674, 8.02, 2.259], [4.688, 5.888, 0.451], [5.923, 2.17, 0.5], [5.715, 0.858, 3.435], [2.93, 7.772, 4.558], [10.269, 7.225, 9.541], [6.093, 1.182, 8.662], [3.652, 10.079, 3.135], [1.962, 5.895, 0.867], [9.44, 5.175, 3.232], [0.987, 9.713, 5.32], [3.828, 5.555, 3.206], [0.14, 2.123, 8.669]]}}, "run_times": ["melt and quench on the learned potential PET-MAD-S 1.6, 6 runs (99 to 100 atoms): 2,753 to 6,504 s each on 4 vCPUs (AMD EPYC, Intel Xeon).", "r²SCAN+rVV10 relaxation in VASP, 6 runs (99 to 100 atoms): 222 to 877 s each on 16 vCPUs (AMD EPYC, Intel Xeon).", "r²SCAN response to a field in VASP, 4 runs (99 to 100 atoms): 1,072 to 1,803 s each on 16 vCPUs (AMD EPYC, Intel Xeon).", "r²SCAN+rVV10 force constants in VASP, 4 runs (99 to 100 atoms): 438 to 613 s each on 16 vCPUs (AMD EPYC).", "r²SCAN+rVV10 elastic constants in VASP, 6 runs (99 to 100 atoms): 570 to 1,103 s each on 16 vCPUs (AMD EPYC, Intel Xeon).", "HSE06 levels in VASP, 4 runs (99 to 100 atoms): 142 to 380 s each on 16 vCPUs (AMD EPYC, Intel Xeon).", "r²SCAN optical spectrum in VASP, 4 runs (99 to 100 atoms): 495 to 900 s each on 16 vCPUs (AMD EPYC, Intel Xeon)."]}